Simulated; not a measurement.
{"formula": "K2BiInO4", "space_group": "P2/m", "property": "refractive index and optical absorption", "method": {"name": "r²SCAN with spin–orbit coupling, by independent particles, with the shift that would give HSE06's gap without the coupling, and without excitons, local fields or phonons", "program": "dft", "known_error": "In our tests it missed 15 measured gaps of compounds of Tl, Pb or Bi by 0.4 eV on average, mostly too low, and eight refractive indices were 4% too high."}, "notes": ["Each transition is smeared by 0.1 eV, which limits how well an onset is placed.", "The remaining notes are on the crystal's structure and ground state.", "The gap of an oxide of Zn, Cd, In or tetravalent Sn in r²SCAN is often half the real one.", "With spin–orbit coupling a gap in r²SCAN is usually too narrow, so it needn't be nearer the real one than the gap without."], "caution": "Some of these results are doubtful; see the notes after them.", "structure": {"cell": {"a": 6.024, "b": 3.447, "c": 6.463, "beta": 107.77}, "sites": [["K", "1a", 0, 0, 0], ["K", "1e", 0.5, 0.5, 0], ["Bi", "1f", 0, 0.5, 0.5], ["In", "1g", 0.5, 0, 0.5], ["O", "2m", 0.2533, 0, 0.6961], ["O", "2n", 0.2858, 0.5, 0.3115]], "relaxed_in": "r²SCAN", "starting_structure": "a calculated one from the Alexandria database"}, "values": {"refractive_index_at_long_wavelengths": 2.12, "electronic_permittivity": 4.5, "refractive_index_at_589_nm": 2.23, "refractive_index_at_589_nm_by_polarisation": {"perpendicular to the ab plane": 2.12, "along b": 2.25, "along a": 2.32}, "birefringence_at_long_wavelengths": 0.18, "birefringence_at_589_nm": 0.203, "abbe_number": null, "onset_of_direct_absorption_at_1_per_μm_eV": 3.12, "onset_above_band_gap_eV": 0.74, "onset_of_direct_absorption_at_10_per_μm_eV": 3.47, "direct_absorption_at_589_nm_per_μm": 0, "efficiency_of_an_ideal_solar_cell_0.5_μm_thick_by_direct_absorption_percent": 2.5}, "ground_state": {"method": "r²SCAN", "program": "dft", "energy_above_hull_meV_per_atom": 82, "magnetic_order": "none"}, "notes_on_the_results": {"notes": ["Every transition is moved up by 0.69 eV, which without the coupling would make the least direct gap 3.36 eV, as in HSE06. The coupling narrows r²SCAN's least direct gap by 0.28 eV, to 2.38 eV, which the shift makes 3.08 eV. It narrows r²SCAN's band gap by 0.29 eV, and the same change turns the 2.68 eV in HSE06 into 2.38 eV.", "Some polarisation reaches 1 per μm at 3.08 eV, and at 3.28 eV all of them do, a spread of 0.21 eV. The first polarisation lies nearly perpendicular to the ab plane and the last along b, 90° apart.", "Up to 10 eV, the mean ε₂, smoothed by 0.1 eV, has peaks of 3.7 at 3.8 eV, 5.6 at 5.4 eV, 4.1 at 6.7 eV and 3.6 at 8.9 eV.", "The mean index rises by 0.1012 from 656 to 486 nm, for an Abbe number of 12.2, which doesn't count, since with phonons the crystal would absorb some of that light across its indirect gap.", "Sunlight (AM1.5G) offers 7.7 mA/cm² above the band gap of 2.38 eV, of which a film 500 nm thick on a mirror, with no reflection at its front, absorbs 1.3 by direct transitions. With only the radiative loss of a perfect absorber with that gap, a film's efficiency would be 2.5%. With so indirect a gap a real film also absorbs with a phonon's help, as silicon does, and could be far more efficient.", "Without the coupling, by the same functional and shift, absorption would reach 1 per μm at 3.44 eV, which is 0.76 eV above its band gap of 2.68 eV; the spread between polarisations would be 0.47 eV; the index at 589 nm would be 2.17; the Abbe number would be 16.5; a film's efficiency would be 1.2%."]}, "run_times": {"this_property": ["r²SCAN single point (8 atoms, 72 k-points): 5 s on 4 vCPUs (Intel Xeon).", "HSE06 single point with band energies (8 atoms, 80 k-points, bands at 4 k-points): 10 s on 16 vCPUs (Intel Xeon).", "r²SCAN+SOC single point with band energies (8 atoms, 72 k-points, with a search for the band edges over many further k-points): 11 s on 16 vCPUs (Intel Xeon).", "r²SCAN+SOC single point with independent-particle optics (8 atoms, 180 k-points, 4,860-point k-mesh for the optics, 124 bands): 4.5 min on 16 vCPUs (Intel Xeon).", "r²SCAN single point with independent-particle optics (8 atoms, 180 k-points, 4,860-point k-mesh for the optics, 62 bands): 64 s on 16 vCPUs (Intel Xeon).", "r²SCAN single point with independent-particle optics (8 atoms, 140 k-points, 70-point k-mesh for the optics, 62 bands, k·p interpolation between the k-points): 17 s on 4 vCPUs (Intel Xeon).", "Together these used 97 vCPU-minutes."]}}